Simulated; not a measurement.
{"formula": "NiGa5", "space_group": "I4/mcm", "property": "Seebeck coefficient against doping and temperature", "of": {"carriers": "holes"}, "method": {"name": "Boltzmann equation at a constant relaxation time, on HSE06's bands with spin–orbit coupling, as our own script fitted them to its levels and r²SCAN's", "program": "The DFT code and BoltzTraP2 26.3.1", "known_error": "In our tests on five undoped semimetals at 300 K, it had the wrong sign in two, and missed the measured coefficients by 8 to 79 μV/K, while it gave another, Fe₂VAl, a false gap of about 1 eV. In later tests with the DFT code on ScAs and WSi₂, whose bands overlap by over 1 eV, it had the right signs, and missed their small coefficients by up to 7 μV/K. Our only test on a doped crystal whose bands overlap by over 0.1 eV in r²SCAN was Cu₃SbSe₄, which is really a semiconductor, and there it missed measured coefficients by up to 370 μV/K."}, "notes": ["Each mass is that of one parabolic band with as many holes and the same conductivity or Seebeck coefficient. Those are of the holes alone, and count the undoped crystal's own among them.", "The values without an axis are for grains of all orientations side by side.", "While one sign of carrier conducts, the coefficient depends on how the relaxation time changes with energy, and not on its length. The second set of values has scattering in proportion to the density of states, which in doped crystals missed measurements by more, nearly always falling short, and sometimes had the wrong sign. Among undoped semimetals it had the measured sign in CoSi, NbP, NbAs, TaAs and ScAs, but on r²SCAN's bands not in Fe₂VAl.", "Doping only moves the Fermi level in the static crystal's bands, which is crude at 10²¹ per cm³. Phonon drag and polarons are left out, and whether the crystal can be so doped or so heated isn't calculated."], "caution": "Some of these results are doubtful; see the notes after them.", "structure": {"cell": {"a": 6.276, "c": 9.604}, "sites": [["Ni", "4a", 0, 0, 0.25], ["Ga", "4c", 0, 0, 0], ["Ga", "16l", 0.1505, 0.6505, 0.1431]], "relaxed_in": "r²SCAN", "starting_structure": "a calculated one from the Materials Project"}, "values": {"seebeck_coefficient_microvolt_per_K": null}, "ground_state": {"method": "r²SCAN", "program": "dft", "energy_above_hull_meV_per_atom": 35, "magnetic_order": "none"}, "notes_on_the_results": {"notes": ["The fit to HSE06's levels misses by more than our check allows. The interpolation misses further points by about 25 meV, which is more than our check allows. So the figures are only a guide, and aren't counted as this crystal's values.", "The bands are r²SCAN's, corrected by a fit to HSE06's own levels at 60 k-points. Near the edges the fit misses a point that is left out of it by about 34 meV, on average.", "The bands have an overlap of 1.10 eV, against an overlap of 0.94 eV in r²SCAN with spin–orbit coupling. A narrow gap or an overlap can change much with the method, and these results with it.", "Within 0.3 eV of their top, the valence bands have maxima at the zone-boundary point k = (0.5, 0.5, 0.5) (2 valleys) and at a point near k = (0.67, 0, 0) (4 valleys, 0.17 eV lower). Here k is in the reciprocal axes of the conventional cell. Valleys with a barrier of under 15 meV between them count as one.", "BoltzTraP2 interpolated the bands from 678 k-points that symmetry leaves distinct, and misses further points in and around the overlap by about 25 meV.", "If the real crystal has a gap, even HSE06 may leave it too narrow or closed, since the structure was relaxed without one, which can move the bonds that set it.", "The undoped crystal's own electrons and holes change the coefficient by 10 μV/K or more up to 10²¹ per cm³ at 300 K, up to 10²¹ at 600 K and up to 10²¹ at 900 K, and the second set's often at heavier doping and lower temperature too. Those values, of which some even have their sign reversed, hang on the overlap, and on giving electrons and holes the same relaxation time.", "The undoped values hang on the overlap, and the coefficient above all on the assumption that electrons and holes have the same relaxation time. At 600 K the two sets disagree even in its sign, so the bands alone don't settle it.", "No doping that was calculated gives the coefficient the carriers' own sign, so they have no power factor."]}, "run_times": {"this_property": ["r²SCAN+SOC single point with band energies, 12 runs (12 atoms, 7×7×7 k-mesh): from 23 s (bands at 27 k-points) to 51 s (bands at 85 k-points) on 16 vCPUs (AMD EPYC), summing to 7.1 min.", "Gaussian-process model of a hybrid's correction to the bands, 5 runs: 1 to 2 s each on 4 vCPUs (AMD EPYC), summing to 8 s.", "HSE06+SOC single point with band energies, 5 runs (12 atoms, 3×3×3 k-mesh, light settings): from 8.0 min (bands at 9 k-points) to 13 min (bands at 12 k-points) on 16 vCPUs (AMD EPYC), summing to 52 min.", "BoltzTraP2, band interpolation and Boltzmann transport (12 atoms, 12 bands, 678 irreducible k-points): 17 s on 4 vCPUs (AMD EPYC).", "BoltzTraP2, band interpolation and search for valleys (12 atoms, 12 bands, 678 irreducible k-points): 14 s on 4 vCPUs (AMD EPYC).", "Together these used 16 vCPU-hours."]}}